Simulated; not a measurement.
{"formula": "C8H6AgN3O2", "space_group": "P2_1/c", "property": "effective masses", "method": {"name": "r²SCAN+rVV10 without spin–orbit coupling or phonons, as the bare bands' conductivity masses, averaged over each edge's carriers at 300 K", "program": "The DFT code and BoltzTraP2 26.3.1"}, "notes": ["The layers lie in the bc plane.", "A carrier's mass is the harmonic mean over directions.", "The distance to the next band is the least at one k-point, among the states within 0.1 eV of the edge.", "A density-of-states mass gives the effective density of states at 300 K, and can lie under the conductivity mass where a band isn't parabolic.", "Values are capped at 50 mₑ. A heavier mass is only rough, and the interpolation's noise can make it far too light.", "The remaining notes are on the crystal's structure and ground state.", "r²SCAN+rVV10 puts Cu's and Ag's filled d levels too high, so such a compound's gap is typically 0.6 to 1.1 eV too narrow, and can close."], "caution": "Some of these results are doubtful; see the notes after them.", "structure": {"cell": {"a": 13.691, "b": 4.366, "c": 16.233, "beta": 124}, "sites": [["Ag", "4e", 0.1277, 0.1883, 0.3435], ["C", "4e", 0.1202, 0.6325, 0.1212], ["C", "4e", 0.1584, 0.6595, 0.7103], ["C", "4e", 0.2764, 0.6544, 0.0842], ["C", "4e", 0.2821, 0.674, 0.514], ["C", "4e", 0.3675, 0.0372, 0.6531], ["C", "4e", 0.3816, 0.683, 0.5103], ["C", "4e", 0.4663, 0.0381, 0.6501], ["C", "4e", 0.4738, 0.6371, 0.0808], ["O", "4e", 0.0966, 0.6936, 0.7464], ["O", "4e", 0.2414, 0.0207, 0.2408], ["N", "4e", 0.1129, 0.5721, 0.492], ["N", "4e", 0.1692, 0.7249, 0.0661], ["N", "4e", 0.1794, 0.5113, 0.4597], ["H", "4e", 0.0247, 0.6393, 0.0713], ["H", "4e", 0.1491, 0.101, 0.648], ["H", "4e", 0.3605, 0.1751, 0.7051], ["H", "4e", 0.3851, 0.5528, 0.4551], ["H", "4e", 0.445, 0.1244, 0.4157], ["H", "4e", 0.4584, 0.6764, 0.7974]], "relaxed_in": "r²SCAN+rVV10", "starting_structure": "a measured one from the Crystallography Open Database"}, "values": {"electron_mass_mₑ": 4.1, "electron_masses_by_direction_mₑ": {"along b": 1.9, "at 16° from a": 5.1, "at 16° from the normal to the ab plane": 38}, "electron_mass_within_layers_mₑ": 3.6, "electron_density_of_states_mass_mₑ": 4.9, "effective_density_of_conduction_states_at_300_K_per_cm3": 2.7e+20, "conduction_bottom_at": "Γ", "distance_to_the_next_conduction_band_eV": 0.0, "hole_mass_mₑ": 11, "hole_masses_by_direction_mₑ": {"along b": 4.5, "along c": 22, "normal to the bc plane": "over 50"}, "hole_mass_within_layers_mₑ": 7.5, "hole_density_of_states_mass_mₑ": 7.9, "effective_density_of_valence_states_at_300_K_per_cm3": 5.5e+20, "valence_top_at": "Γ", "distance_to_the_next_valence_band_eV": 0.0}, "ground_state": {"method": "r²SCAN+rVV10", "program": "dft", "energy_above_hull_meV_per_atom": 289, "magnetic_order": "none"}, "notes_on_the_results": {"notes": ["Holes, whose edge lies at Γ: 4.51 mₑ along b, 22.0 along c and 420 normal to the bc plane, with a harmonic mean of 11.1. Within the layers the mass runs from 4.51 mₑ along b to 22.0 along c, with a harmonic mean of 7.49. Their density-of-states mass, with all bands and valleys, is 7.86 mₑ. At the edge's own wavevector, the next band lies 0.04 eV lower. Among the states within 0.1 eV of the edge, that vertical distance falls to zero.", "The remaining notes are on the crystal's structure and ground state.", "Its volume ends 6% smaller than in the measured structure from which it began. The calculation leaves out thermal and zero-point expansion."], "on_the_method": {"known_error": "We have no test on bands as narrow as its electrons' and holes', whose masses depend strongly on the functional, and whose real carriers often hop as small polarons."}}, "run_times": {"this_property": ["r²SCAN+rVV10 single point with band energies, 6 runs (80 atoms, 18 k-points): from 12 s (bands at 1 k-point) to 2.0 min (bands at 320 k-points) on 16 vCPUs (AMD EPYC), summing to 5.5 min.", "BoltzTraP2, band interpolation and Boltzmann transport (80 atoms, 8 bands, 150 irreducible k-points): 2 s on 4 vCPUs (AMD EPYC).", "Together these used 89 vCPU-minutes."]}}